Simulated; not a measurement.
{"formula": "K4AgAuP2", "space_group": "C2/m", "property": "refractive index and optical absorption", "method": {"name": "r²SCAN+rVV10 by independent particles, moved to HSE06's gap, without excitons, local fields, phonons or spin–orbit coupling", "program": "dft", "known_error": "In our tests on 54 crystals with direct gaps over 1.2 eV, it missed the refractive index measured below the gap by 3% on average, while Abbe numbers were about a quarter too high, and absorption near the edge was often only half the measured."}, "notes": ["If p, d or f levels of Au form a band edge, spin–orbit coupling mixes them, which can brighten a weak or forbidden transition, though not one that parity forbids, and can shrink the spread between polarisations.", "The onsets share the error of HSE06's gap. In our tests on 80 compounds of Cu or Ag, HSE06 missed the measured gap by 0.35 eV on average, and was usually too narrow.", "The remaining notes are on the crystal's structure and ground state.", "The gap in r²SCAN+rVV10 is typically 20 to 30% too narrow, by our tests."], "caution": "Some of these results are doubtful; see the notes after them.", "structure": {"cell": {"a": 7.563, "b": 9.7, "c": 5.938, "beta": 90.58}, "sites": [["K", "8j", 0.1422, 0.3289, 0.7467], ["Ag", "2a", 0, 0, 0], ["Au", "2c", 0, 0, 0.5], ["P", "4i", 0.2536, 0, 0.7484]], "relaxed_in": "r²SCAN+rVV10", "starting_structure": "a calculated one from the Open Quantum Materials Database"}, "values": {"refractive_index_at_long_wavelengths": 2.58, "electronic_permittivity": 6.66, "refractive_index_at_589_nm": 3.38, "refractive_index_at_589_nm_by_polarisation": {"along b": 2.55, "at 12° from a": 3.21, "at 13° from c": 4.18}, "birefringence_at_long_wavelengths": 0.612, "birefringence_at_589_nm": 1.637, "abbe_number": null, "onset_of_direct_absorption_at_1_per_μm_eV": 2.05, "onset_above_band_gap_eV": 0.4, "onset_of_direct_absorption_at_10_per_μm_eV": 2.29, "direct_absorption_at_589_nm_per_μm": 3.5, "efficiency_of_an_ideal_solar_cell_0.5_μm_thick_by_direct_absorption_percent": 20.0}, "ground_state": {"method": "r²SCAN+rVV10", "program": "dft", "energy_above_hull_meV_per_atom": 0, "magnetic_order": "none"}, "notes_on_the_results": {"notes": ["Every transition is moved up by 0.41 eV, which makes the least direct gap 1.71 eV, as in HSE06. The band gap in HSE06 is 1.65 eV, and without phonons nothing is absorbed between the two.", "The transition across r²SCAN+rVV10's least direct gap, at Γ, is weak: its Kane energy 2|p|²/m is 0.29 eV, as a mean over polarisations. The first transition at that point whose mean Kane energy is 1 eV or more lies 0.36 eV higher.", "Direct absorption that is under 1 per μm, but can still matter in a thick piece, begins at the least direct gap of 1.71 eV.", "Some polarisation reaches 1 per μm at 1.77 eV, and at 2.32 eV all of them do, a spread of 0.55 eV. The first polarisation lies along b and the last at 6° from a, 90° apart.", "Up to 9 eV, the mean ε₂, smoothed by 0.1 eV, has peaks of 9.4 at 2.7 eV and 10 at 3.8 eV.", "Light of 589 nm lies above the direct gap, so the index there is the real part of a complex one, which we haven't tested and which can change fast with the wavelength. The mean index rises by 0.6542 from 656 to 486 nm, for an Abbe number of 3.6, which doesn't count, since the crystal absorbs at or near those wavelengths.", "Sunlight (AM1.5G) offers 24.0 mA/cm² above the band gap of 1.65 eV, of which a film 500 nm thick on a mirror, with no reflection at its front, absorbs 16.2 by direct transitions. With only the radiative loss of a perfect absorber with that gap, a film's efficiency would be 20.0%.", "Spin–orbit coupling, which is left out, narrows the least direct gap by 0.05 eV, and may move the onsets by as much."]}, "run_times": {"this_property": ["HSE06 single point with band energies (8 atoms, 80 k-points, bands at 2 k-points): 25 s on 16 vCPUs (Intel Xeon).", "r²SCAN+rVV10 single point with independent-particle optics (8 atoms, 80 k-points, 82 bands, k·p interpolation between the k-points): 56 s on 4 vCPUs (Intel Xeon).", "r²SCAN+rVV10 single point with independent-particle optics (8 atoms, 80 k-points, 1 k-point for the optics, 13 empty bands): 30 s on 4 vCPUs (Intel Xeon).", "Together these used 12 vCPU-minutes."]}}